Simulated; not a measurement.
{"material": "amorphous Nb₀.₈La₀.₂O₂.₃ on GaN", "family": "amorphous insulators on GaN and silicon carbide", "design": {"channel": "GaN", "host": "Nb", "guest": "La", "share": 0.2, "nitrogen": 0}, "what": "one periodic stack of amorphous Nb₀.₈La₀.₂O₂.₃ and GaN(0001), with two interfaces", "formula": "Ga120La6Nb24H18N120O78", "method": "Quenched from the melt with the learned potential PET-MAD, and partly relaxed in r²SCAN with the channel's inner planes held. The barriers use this stack's line-up, HSE06 edges for the channel, and dielectric-dependent PBE0 edges for the vibrating glass. The channel is two mirrored halves, whose backs are capped with hydrogen and face each other across a gap.", "check_against_measurements": {"summary": "Barriers for holes were compared with 18 photoemission values from three groups, mostly of simple oxides on GaN. A change of insulator within one group's values was 0.63 eV off, against 1.03 eV for predicting no change, but among the metal oxides alone it was hardly better than predicting no change. Barriers for electrons failed the same check (1.6 eV off, no better than no change), and oxynitrides, the interface's own dipole and the other properties are unchecked.", "properties": {"barrier for holes": {"bar": "missed, with an error in a change of 0.63 eV, where 0.5 was allowed and predicting no change gives 1.03", "least_change_taken_as_resolved": "0.65 eV"}}, "failed": {"barrier for electrons": "an error in a change of 1.63 eV, against a bar of 0.50 and 1.60 for predicting no change"}}, "known_limit": "Against 12 measured cases on GaN and SiC, ten of this method's conduction edges were within about 0.8 eV, as often high as low. MgO's was about 3 eV too low, and that of an oxide of Al and Ti 1.5 eV too high. So a change in the barrier for electrons between insulators was no better than predicting none.", "caveats": ["By our own rule, a cell is partly crystallised if its cations' strongest Bragg peak is over half a perfect crystal's. Glassy ones have 0.15 to 0.4 of it, and some lie between.", "The hybrid's gaps of these glasses can miss those of real films by about 2 eV either way. Silica's is 9.9 eV against a measured 8.9 (Afanas'ev and Stesmans, 2000), and MgO's barriers on GaN are 2.3 eV for holes and 0.1 for electrons, against a measured 1.2 and 2.8 (Supardan and colleagues, 2019)."], "quench_ps": 13.8, "partly_crystallised": false, "strongest_bragg_peak_of_the_cations": 0.31, "barriers_ev": {"electrons": 0.663, "holes": 1.443}, "r2scan_gap_at_one_k_point_ev": 2.426, "largest_force_left_ev_angstrom": 0.568, "structure_from_learned_potential": {"lattice_angstrom": [[9.567, 5.524, 0.0], [-9.567, 5.524, 0.0], [0.0, 0.0, 48.742]], "sites_fractional": [["Ga", 0.0013, 0.5007, 0.5767], ["Ga", 0.1662, 0.8303, 0.5751], ["Ga", 0.0011, 0.9981, 0.5752], ["Ga", 0.1723, 0.3368, 0.5757], ["Ga", 0.3358, 0.6686, 0.575], ["Ga", 0.3341, 0.1698, 0.577], ["Ga", 0.5018, 0.502, 0.5764], ["Ga", 0.6663, 0.8357, 0.5743], ["Ga", 0.5026, 0.0025, 0.5751], ["Ga", 0.669, 0.3365, 0.5761], ["Ga", 0.8333, 0.6679, 0.5752], ["Ga", 0.8351, 0.169, 0.5746], ["N", 0.166, 0.6651, 0.5622], ["N", 0.3328, 0.002, 0.5629], ["N", 0.167, 0.1663, 0.5632], ["N", 0.3375, 0.5022, 0.5621], ["N", 0.5018, 0.8367, 0.5621], ["N", 0.5009, 0.3337, 0.5632], ["N", 0.6659, 0.6681, 0.5623], ["N", 0.8356, 0.0023, 0.5624], ["N", 0.6679, 0.1699, 0.5623], ["N", 0.8356, 0.5022, 0.5626], ["N", 0.001, 0.8319, 0.5622], ["N", 0.0046, 0.3355, 0.5629], ["Ga", 0.1662, 0.6661, 0.5224], ["Ga", 0.3331, 0.0005, 0.5227], ["Ga", 0.167, 0.1667, 0.5227], ["Ga", 0.3342, 0.5003, 0.5224], ["Ga", 0.5, 0.8337, 0.5222], ["Ga", 0.5, 0.3332, 0.5229], ["Ga", 0.6661, 0.6663, 0.5223], ["Ga", 0.8338, 0.0005, 0.5223], ["Ga", 0.6666, 0.1673, 0.5223], ["Ga", 0.834, 0.5003, 0.5226], ["Ga", 0.0002, 0.8328, 0.5222], ["Ga", 0.0012, 0.3342, 0.5227], ["N", 0.0, 0.5, 0.5092], ["N", 0.1667, 0.8333, 0.5092], ["N", 0.0, 0.0, 0.5092], ["N", 0.1667, 0.3333, 0.5092], ["N", 0.3333, 0.6667, 0.5092], ["N", 0.3333, 0.1667, 0.5092], ["N", 0.5, 0.5, 0.5092], ["N", 0.6667, 0.8333, 0.5092], ["N", 0.5, 0.0, 0.5092], ["N", 0.6667, 0.3333, 0.5092], ["N", 0.8333, 0.6667, 0.5092], ["N", 0.8333, 0.1667, 0.5092], ["Ga", 0.0, 0.5, 0.4691], ["Ga", 0.1667, 0.8333, 0.4691], ["Ga", 0.0, 0.0, 0.4691], ["Ga", 0.1667, 0.3333, 0.4691], ["Ga", 0.3333, 0.6667, 0.4691], ["Ga", 0.3333, 0.1667, 0.4691], ["Ga", 0.5, 0.5, 0.4691], ["Ga", 0.6667, 0.8333, 0.4691], ["Ga", 0.5, 0.0, 0.4691], ["Ga", 0.6667, 0.3333, 0.4691], ["Ga", 0.8333, 0.6667, 0.4691], ["Ga", 0.8333, 0.1667, 0.4691], ["N", 0.1667, 0.6667, 0.4559], ["N", 0.3333, 1.0, 0.4559], ["N", 0.1667, 0.1667, 0.4559], ["N", 0.3333, 0.5, 0.4559], ["N", 0.5, 0.8333, 0.4559], ["N", 0.5, 0.3333, 0.4559], ["N", 0.6667, 0.6667, 0.4559], ["N", 0.8333, 1.0, 0.4559], ["N", 0.6667, 0.1667, 0.4559], ["N", 0.8333, 0.5, 0.4559], ["N", 0.0, 0.8333, 0.4559], ["N", 1.0, 0.3333, 0.4559], ["Ga", 0.1667, 0.6667, 0.4158], ["Ga", 0.3333, 1.0, 0.4158], ["Ga", 0.1667, 0.1667, 0.4158], ["Ga", 0.3333, 0.5, 0.4158], ["Ga", 0.5, 0.8333, 0.4158], ["Ga", 0.5, 0.3333, 0.4158], ["Ga", 0.6667, 0.6667, 0.4158], ["Ga", 0.8333, 1.0, 0.4158], ["Ga", 0.6667, 0.1667, 0.4158], ["Ga", 0.8333, 0.5, 0.4158], ["Ga", 0.0, 0.8333, 0.4158], ["Ga", 1.0, 0.3333, 0.4158], ["N", 0.0, 0.5, 0.4027], ["N", 0.1667, 0.8333, 0.4027], ["N", 0.0, 0.0, 0.4027], ["N", 0.1667, 0.3333, 0.4027], ["N", 0.3333, 0.6667, 0.4027], ["N", 0.3333, 0.1667, 0.4027], ["N", 0.5, 0.5, 0.4027], ["N", 0.6667, 0.8333, 0.4027], ["N", 0.5, 0.0, 0.4027], ["N", 0.6667, 0.3333, 0.4027], ["N", 0.8333, 0.6667, 0.4027], ["N", 0.8333, 0.1667, 0.4027], ["Ga", 0.0, 0.5, 0.3625], ["Ga", 0.1667, 0.8333, 0.3625], ["Ga", 0.0, 0.0, 0.3625], ["Ga", 0.1667, 0.3333, 0.3625], ["Ga", 0.3333, 0.6667, 0.3625], ["Ga", 0.3333, 0.1667, 0.3625], ["Ga", 0.5, 0.5, 0.3625], ["Ga", 0.6667, 0.8333, 0.3625], ["Ga", 0.5, 0.0, 0.3625], ["Ga", 0.6667, 0.3333, 0.3625], ["Ga", 0.8333, 0.6667, 0.3625], ["Ga", 0.8333, 0.1667, 0.3625], ["N", 0.1667, 0.6667, 0.3494], ["N", 0.3333, 1.0, 0.3494], ["N", 0.1667, 0.1667, 0.3494], ["N", 0.3333, 0.5, 0.3494], ["N", 0.5, 0.8333, 0.3494], ["N", 0.5, 0.3333, 0.3494], ["N", 0.6667, 0.6667, 0.3494], ["N", 0.8333, 1.0, 0.3494], ["N", 0.6667, 0.1667, 0.3494], ["N", 0.8333, 0.5, 0.3494], ["N", 0.0, 0.8333, 0.3494], ["N", 1.0, 0.3333, 0.3494], ["H", 0.3333, 1.0, 0.3284], ["H", 0.1667, 0.1667, 0.3284], ["H", 0.3333, 0.5, 0.3284], ["H", 0.5, 0.8333, 0.3284], ["H", 0.6667, 0.6667, 0.3284], ["H", 0.6667, 0.1667, 0.3284], ["H", 0.8333, 0.5, 0.3284], ["H", 0.0, 0.8333, 0.3284], ["H", 1.0, 0.3333, 0.3284], ["Ga", 0.9964, 0.4985, 0.9995], ["Ga", 0.1686, 0.8373, 0.0003], ["Ga", 0.9992, 0.0034, 0.0009], ["Ga", 0.1647, 0.3372, 0.0005], ["Ga", 0.3292, 0.6666, 0.9989], ["Ga", 0.3316, 0.1726, 0.999], ["Ga", 0.5004, 0.5053, 0.0023], ["Ga", 0.6677, 0.8363, 0.0001], ["Ga", 0.499, 0.0009, 0.9998], ["Ga", 0.667, 0.3359, 0.0007], ["Ga", 0.8357, 0.6705, 0.0018], ["Ga", 0.8297, 0.167, 0.9991], ["N", 0.1628, 0.6667, 0.0128], ["N", 0.335, 0.0072, 0.0125], ["N", 0.1655, 0.1703, 0.0131], ["N", 0.3318, 0.5037, 0.0139], ["N", 0.4977, 0.8318, 0.0125], ["N", 0.5002, 0.3362, 0.013], ["N", 0.6682, 0.671, 0.0136], ["N", 0.832, 0.0031, 0.0134], ["N", 0.664, 0.1671, 0.0132], ["N", 0.8336, 0.5028, 0.0134], ["N", 0.0037, 0.8381, 0.0136], ["N", 0.9959, 0.3319, 0.0131], ["Ga", 0.1662, 0.6664, 0.0529], ["Ga", 0.334, 0.0014, 0.0529], ["Ga", 0.1668, 0.1672, 0.0531], ["Ga", 0.3327, 0.5008, 0.0535], ["Ga", 0.4995, 0.8326, 0.0528], ["Ga", 0.5, 0.3331, 0.0532], ["Ga", 0.6671, 0.6677, 0.0536], ["Ga", 0.8332, 0.0008, 0.0532], ["Ga", 0.6665, 0.1664, 0.0531], ["Ga", 0.8339, 0.5003, 0.0534], ["Ga", 0.0012, 0.8343, 0.0535], ["Ga", 0.9992, 0.3327, 0.053], ["N", 0.0, 0.5, 0.0664], ["N", 0.1667, 0.8333, 0.0664], ["N", 0.0, 0.0, 0.0664], ["N", 0.1667, 0.3333, 0.0664], ["N", 0.3333, 0.6667, 0.0664], ["N", 0.3333, 0.1667, 0.0664], ["N", 0.5, 0.5, 0.0664], ["N", 0.6667, 0.8333, 0.0664], ["N", 0.5, 0.0, 0.0664], ["N", 0.6667, 0.3333, 0.0664], ["N", 0.8333, 0.6667, 0.0664], ["N", 0.8333, 0.1667, 0.0664], ["Ga", 0.0, 0.5, 0.1066], ["Ga", 0.1667, 0.8333, 0.1066], ["Ga", 0.0, 0.0, 0.1066], ["Ga", 0.1667, 0.3333, 0.1066], ["Ga", 0.3333, 0.6667, 0.1066], ["Ga", 0.3333, 0.1667, 0.1066], ["Ga", 0.5, 0.5, 0.1066], ["Ga", 0.6667, 0.8333, 0.1066], ["Ga", 0.5, 0.0, 0.1066], ["Ga", 0.6667, 0.3333, 0.1066], ["Ga", 0.8333, 0.6667, 0.1066], ["Ga", 0.8333, 0.1667, 0.1066], ["N", 0.1667, 0.6667, 0.1197], ["N", 0.3333, 1.0, 0.1197], ["N", 0.1667, 0.1667, 0.1197], ["N", 0.3333, 0.5, 0.1197], ["N", 0.5, 0.8333, 0.1197], ["N", 0.5, 0.3333, 0.1197], ["N", 0.6667, 0.6667, 0.1197], ["N", 0.8333, 1.0, 0.1197], ["N", 0.6667, 0.1667, 0.1197], ["N", 0.8333, 0.5, 0.1197], ["N", 0.0, 0.8333, 0.1197], ["N", 1.0, 0.3333, 0.1197], ["Ga", 0.1667, 0.6667, 0.1599], ["Ga", 0.3333, 1.0, 0.1599], ["Ga", 0.1667, 0.1667, 0.1599], ["Ga", 0.3333, 0.5, 0.1599], ["Ga", 0.5, 0.8333, 0.1599], ["Ga", 0.5, 0.3333, 0.1599], ["Ga", 0.6667, 0.6667, 0.1599], ["Ga", 0.8333, 1.0, 0.1599], ["Ga", 0.6667, 0.1667, 0.1599], ["Ga", 0.8333, 0.5, 0.1599], ["Ga", 0.0, 0.8333, 0.1599], ["Ga", 1.0, 0.3333, 0.1599], ["N", 0.0, 0.5, 0.173], ["N", 0.1667, 0.8333, 0.173], ["N", 0.0, 0.0, 0.173], ["N", 0.1667, 0.3333, 0.173], ["N", 0.3333, 0.6667, 0.173], ["N", 0.3333, 0.1667, 0.173], ["N", 0.5, 0.5, 0.173], ["N", 0.6667, 0.8333, 0.173], ["N", 0.5, 0.0, 0.173], ["N", 0.6667, 0.3333, 0.173], ["N", 0.8333, 0.6667, 0.173], ["N", 0.8333, 0.1667, 0.173], ["Ga", 0.0, 0.5, 0.2131], ["Ga", 0.1667, 0.8333, 0.2131], ["Ga", 0.0, 0.0, 0.2131], ["Ga", 0.1667, 0.3333, 0.2131], ["Ga", 0.3333, 0.6667, 0.2131], ["Ga", 0.3333, 0.1667, 0.2131], ["Ga", 0.5, 0.5, 0.2131], ["Ga", 0.6667, 0.8333, 0.2131], ["Ga", 0.5, 0.0, 0.2131], ["Ga", 0.6667, 0.3333, 0.2131], ["Ga", 0.8333, 0.6667, 0.2131], ["Ga", 0.8333, 0.1667, 0.2131], ["N", 0.1667, 0.6667, 0.2263], ["N", 0.3333, 1.0, 0.2263], ["N", 0.1667, 0.1667, 0.2263], ["N", 0.3333, 0.5, 0.2263], ["N", 0.5, 0.8333, 0.2263], ["N", 0.5, 0.3333, 0.2263], ["N", 0.6667, 0.6667, 0.2263], ["N", 0.8333, 1.0, 0.2263], ["N", 0.6667, 0.1667, 0.2263], ["N", 0.8333, 0.5, 0.2263], ["N", 0.0, 0.8333, 0.2263], ["N", 1.0, 0.3333, 0.2263], ["H", 0.3333, 1.0, 0.2472], ["H", 0.1667, 0.1667, 0.2472], ["H", 0.3333, 0.5, 0.2472], ["H", 0.5, 0.8333, 0.2472], ["H", 0.6667, 0.6667, 0.2472], ["H", 0.6667, 0.1667, 0.2472], ["H", 0.8333, 0.5, 0.2472], ["H", 0.0, 0.8333, 0.2472], ["H", 1.0, 0.3333, 0.2472], ["O", 0.1196, 0.9121, 0.8055], ["O", 0.1842, 0.3714, 0.9631], ["O", 0.7545, 0.5284, 0.7295], ["Nb", 0.6828, 0.5192, 0.6404], ["O", 0.7405, 0.1601, 0.7978], ["O", 0.182, 0.8319, 0.6135], ["O", 0.0473, 0.4432, 0.8484], ["O", 0.0161, 0.8555, 0.9182], ["O", 0.6975, 0.3656, 0.6142], ["O", 0.5606, 0.5925, 0.8268], ["O", 0.5706, 0.8476, 0.8133], ["Nb", 0.8264, 0.3178, 0.6359], ["O", 0.8089, 0.6742, 0.6127], ["O", 0.2746, 0.8298, 0.8237], ["Nb", 0.8709, 0.8378, 0.9409], ["O", 0.7657, 0.6061, 0.8664], ["La", 0.6826, 0.3316, 0.6994], ["Nb", 0.1758, 0.4732, 0.8236], ["O", 0.2155, 0.3484, 0.6127], ["O", 0.4168, 0.9977, 0.7839], ["O", 0.999, 0.3407, 0.659], ["O", 0.5116, 0.484, 0.6145], ["Nb", 0.8359, 0.574, 0.7627], ["O", 0.516, 0.6334, 0.8791], ["Nb", 0.578, 0.984, 0.7894], ["Nb", 0.3416, 0.3726, 0.6409], ["O", 0.7588, 0.4211, 0.9084], ["O", 0.3319, 0.6315, 0.8412], ["O", 0.797, 0.1585, 0.9612], ["Nb", 0.6659, 0.986, 0.9376], ["O", 0.6942, 0.8607, 0.9617], ["O", 0.8111, 0.9721, 0.9135], ["Nb", 0.3202, 0.0189, 0.8192], ["O", 0.0704, 0.2999, 0.7982], ["O", 0.7713, 0.6678, 0.7825], ["Nb", 0.1503, 0.9508, 0.8883], ["O", 0.7589, 0.3513, 0.8476], ["O", 0.3325, 0.1643, 0.6162], ["Nb", 0.0964, 0.1441, 0.8059], ["O", 0.7285, 0.691, 0.6584], ["La", 0.9451, 0.5426, 0.8758], ["O", 0.3046, 0.0488, 0.8579], ["Nb", 0.3615, 0.3759, 0.9426], ["O", 0.8375, 0.1567, 0.8698], ["O", 0.7133, 0.6823, 0.9182], ["O", 0.2687, 0.4492, 0.9172], ["Nb", 0.8199, 0.8532, 0.6336], ["O", 0.8806, 0.0036, 0.6607], ["O", 0.8242, 0.1877, 0.612], ["O", 0.8491, 0.6997, 0.9645], ["O", 0.6831, 0.1532, 0.9173], ["O", 0.8088, 0.4811, 0.6599], ["La", 0.5512, 0.1486, 0.8775], ["O", 0.2091, 0.8558, 0.963], ["O", 0.9578, 0.6325, 0.8225], ["Nb", 0.1093, 0.7265, 0.8009], ["O", 0.9794, 0.9583, 0.6125], ["O", 0.1919, 0.2202, 0.6643], ["O", 0.4921, 0.0093, 0.6129], ["O", 0.5297, 0.1282, 0.8281], ["Nb", 0.8045, 0.3343, 0.9365], ["La", 0.1905, 0.6098, 0.6429], ["Nb", 0.6182, 0.5532, 0.8918], ["O", 0.5219, 0.3916, 0.661], ["O", 0.4869, 0.5151, 0.9645], ["O", 0.5736, 0.3666, 0.8038], ["O", 0.9956, 0.4894, 0.6148], ["O", 0.1675, 0.5878, 0.7954], ["O", 0.6826, 0.8485, 0.6128], ["O", 0.0336, 0.6979, 0.7638], ["Nb", 0.1534, 0.4998, 0.9358], ["O", 0.9984, 0.1865, 0.7095], ["La", 0.8869, 0.1892, 0.7532], ["O", 0.8181, 0.4179, 0.7834], ["La", 0.8302, 0.7597, 0.8268], ["O", 0.3292, 0.9542, 0.6637], ["O", 0.7346, 0.8589, 0.8583], ["Nb", 0.5161, 0.7661, 0.851], ["O", 0.5081, 0.3614, 0.8616], ["O", 0.2963, 0.6635, 0.9609], ["O", 0.9807, 0.9902, 0.9634], ["O", 0.7952, 0.2807, 0.7282], ["Nb", 0.698, 0.3013, 0.8131], ["Nb", 0.4596, 0.4028, 0.8289], ["O", 0.0046, 0.0586, 0.7758], ["O", 0.0566, 0.8004, 0.867], ["Nb", 0.3335, 0.9963, 0.6289], ["O", 0.3247, 0.2152, 0.9619], ["O", 0.333, 0.6686, 0.6117], ["O", 0.4834, 0.3889, 0.9141], ["O", 0.6928, 0.3463, 0.9633], ["O", 0.3327, 0.5073, 0.6588], ["O", 0.2933, 0.1776, 0.8076], ["O", 0.7159, 0.2095, 0.6636], ["O", 0.9874, 0.4001, 0.914], ["O", 0.9838, 0.4646, 0.9618], ["O", 0.0737, 0.07, 0.8849], ["Nb", 0.3222, 0.84, 0.9371], ["Nb", 0.0136, 0.1879, 0.673], ["O", 0.6539, 0.9755, 0.7577], ["O", 0.2698, 0.3653, 0.8322], ["O", 0.3117, 0.969, 0.91], ["O", 0.5017, 0.8656, 0.9195], ["O", 0.4981, 0.9705, 0.9622], ["Nb", 0.8794, 0.0269, 0.8744], ["O", 0.5071, 0.9086, 0.8658], ["O", 0.9731, 0.0368, 0.8343], ["O", 0.1922, 0.6731, 0.9164]]}, "structure_after_r2scan": {"lattice_angstrom": [[9.567, 5.524, 0.0], [-9.567, 5.524, 0.0], [0.0, 0.0, 48.742]], "sites_fractional": [["Ga", 0.0003, 0.4996, 0.5767], ["Ga", 0.1693, 0.8327, 0.5777], ["Ga", 0.9999, 0.9964, 0.5755], ["Ga", 0.1721, 0.3375, 0.5759], ["Ga", 0.3362, 0.6687, 0.5756], ["Ga", 0.3344, 0.1704, 0.5755], ["Ga", 0.5023, 0.5016, 0.5764], ["Ga", 0.6666, 0.835, 0.5745], ["Ga", 0.5039, 0.004, 0.5749], ["Ga", 0.6691, 0.3354, 0.5755], ["Ga", 0.8338, 0.6666, 0.5753], ["Ga", 0.8358, 0.1685, 0.5737], ["N", 0.1666, 0.6671, 0.5631], ["N", 0.3331, 0.0016, 0.563], ["N", 0.1657, 0.1662, 0.5632], ["N", 0.3382, 0.5025, 0.5622], ["N", 0.5022, 0.8371, 0.5623], ["N", 0.5018, 0.3345, 0.5627], ["N", 0.6668, 0.6678, 0.5623], ["N", 0.8354, 0.0008, 0.5622], ["N", 0.6688, 0.1699, 0.5617], ["N", 0.8356, 0.5015, 0.5624], ["N", 0.0034, 0.8314, 0.5628], ["N", 0.0054, 0.3359, 0.5625], ["Ga", 0.1662, 0.6669, 0.5231], ["Ga", 0.3326, 0.9998, 0.5228], ["Ga", 0.1664, 0.1668, 0.5227], ["Ga", 0.3343, 0.5005, 0.5226], ["Ga", 0.5001, 0.8338, 0.5223], ["Ga", 0.5004, 0.3337, 0.5226], ["Ga", 0.6663, 0.6662, 0.5224], ["Ga", 0.8337, 1.0, 0.5222], ["Ga", 0.6665, 0.1673, 0.5221], ["Ga", 0.8341, 0.5003, 0.5226], ["Ga", 0.001, 0.8327, 0.5228], ["Ga", 0.0015, 0.3345, 0.5225], ["N", 0.0, 0.5, 0.5092], ["N", 0.1667, 0.8333, 0.5092], ["N", 0.0, 0.0, 0.5092], ["N", 0.1667, 0.3333, 0.5092], ["N", 0.3333, 0.6667, 0.5092], ["N", 0.3333, 0.1667, 0.5092], ["N", 0.5, 0.5, 0.5092], ["N", 0.6667, 0.8333, 0.5092], ["N", 0.5, 0.0, 0.5092], ["N", 0.6667, 0.3333, 0.5092], ["N", 0.8333, 0.6667, 0.5092], ["N", 0.8333, 0.1667, 0.5092], ["Ga", 0.0, 0.5, 0.4691], ["Ga", 0.1667, 0.8333, 0.4691], ["Ga", 0.0, 0.0, 0.4691], ["Ga", 0.1667, 0.3333, 0.4691], ["Ga", 0.3333, 0.6667, 0.4691], ["Ga", 0.3333, 0.1667, 0.4691], ["Ga", 0.5, 0.5, 0.4691], ["Ga", 0.6667, 0.8333, 0.4691], ["Ga", 0.5, 0.0, 0.4691], ["Ga", 0.6667, 0.3333, 0.4691], ["Ga", 0.8333, 0.6667, 0.4691], ["Ga", 0.8333, 0.1667, 0.4691], ["N", 0.1667, 0.6667, 0.4559], ["N", 0.3333, 1.0, 0.4559], ["N", 0.1667, 0.1667, 0.4559], ["N", 0.3333, 0.5, 0.4559], ["N", 0.5, 0.8333, 0.4559], ["N", 0.5, 0.3333, 0.4559], ["N", 0.6667, 0.6667, 0.4559], ["N", 0.8333, 1.0, 0.4559], ["N", 0.6667, 0.1667, 0.4559], ["N", 0.8333, 0.5, 0.4559], ["N", 0.0, 0.8333, 0.4559], ["N", 1.0, 0.3333, 0.4559], ["Ga", 0.1667, 0.6667, 0.4158], ["Ga", 0.3333, 1.0, 0.4158], ["Ga", 0.1667, 0.1667, 0.4158], ["Ga", 0.3333, 0.5, 0.4158], ["Ga", 0.5, 0.8333, 0.4158], ["Ga", 0.5, 0.3333, 0.4158], ["Ga", 0.6667, 0.6667, 0.4158], ["Ga", 0.8333, 1.0, 0.4158], ["Ga", 0.6667, 0.1667, 0.4158], ["Ga", 0.8333, 0.5, 0.4158], ["Ga", 0.0, 0.8333, 0.4158], ["Ga", 1.0, 0.3333, 0.4158], ["N", 0.0, 0.5, 0.4027], ["N", 0.1667, 0.8333, 0.4027], ["N", 0.0, 0.0, 0.4027], ["N", 0.1667, 0.3333, 0.4027], ["N", 0.3333, 0.6667, 0.4027], ["N", 0.3333, 0.1667, 0.4027], ["N", 0.5, 0.5, 0.4027], ["N", 0.6667, 0.8333, 0.4027], ["N", 0.5, 0.0, 0.4027], ["N", 0.6667, 0.3333, 0.4027], ["N", 0.8333, 0.6667, 0.4027], ["N", 0.8333, 0.1667, 0.4027], ["Ga", 0.0, 0.5, 0.3625], ["Ga", 0.1667, 0.8333, 0.3625], ["Ga", 0.0, 0.0, 0.3625], ["Ga", 0.1667, 0.3333, 0.3625], ["Ga", 0.3333, 0.6667, 0.3625], ["Ga", 0.3333, 0.1667, 0.3625], ["Ga", 0.5, 0.5, 0.3625], ["Ga", 0.6667, 0.8333, 0.3625], ["Ga", 0.5, 0.0, 0.3625], ["Ga", 0.6667, 0.3333, 0.3625], ["Ga", 0.8333, 0.6667, 0.3625], ["Ga", 0.8333, 0.1667, 0.3625], ["N", 0.1667, 0.6667, 0.3494], ["N", 0.3333, 1.0, 0.3494], ["N", 0.1667, 0.1667, 0.3494], ["N", 0.3333, 0.5, 0.3494], ["N", 0.5, 0.8333, 0.3494], ["N", 0.5, 0.3333, 0.3494], ["N", 0.6667, 0.6667, 0.3494], ["N", 0.8333, 1.0, 0.3494], ["N", 0.6667, 0.1667, 0.3494], ["N", 0.8333, 0.5, 0.3494], ["N", 0.0, 0.8333, 0.3494], ["N", 1.0, 0.3333, 0.3494], ["H", 0.3333, 1.0, 0.3284], ["H", 0.1667, 0.1667, 0.3284], ["H", 0.3333, 0.5, 0.3284], ["H", 0.5, 0.8333, 0.3284], ["H", 0.6667, 0.6667, 0.3284], ["H", 0.6667, 0.1667, 0.3284], ["H", 0.8333, 0.5, 0.3284], ["H", 0.0, 0.8333, 0.3284], ["H", 1.0, 0.3333, 0.3284], ["Ga", 0.9959, 0.496, 0.9994], ["Ga", 0.169, 0.8353, 0.9999], ["Ga", 0.998, 0.9996, 0.9999], ["Ga", 0.1639, 0.3345, 0.0008], ["Ga", 0.3293, 0.6637, 0.9989], ["Ga", 0.3303, 0.1696, 0.9997], ["Ga", 0.4994, 0.5028, 0.0024], ["Ga", 0.6667, 0.8333, 0.9999], ["Ga", 0.499, 0.9977, 0.9992], ["Ga", 0.6659, 0.333, 0.0009], ["Ga", 0.8346, 0.6679, 0.0012], ["Ga", 0.8294, 0.1642, 0.9994], ["N", 0.1627, 0.6646, 0.0125], ["N", 0.3353, 0.0044, 0.0124], ["N", 0.163, 0.1667, 0.0132], ["N", 0.3309, 0.5013, 0.0141], ["N", 0.4973, 0.8295, 0.0126], ["N", 0.4998, 0.3342, 0.0132], ["N", 0.6678, 0.6689, 0.0136], ["N", 0.8317, 0.0002, 0.0132], ["N", 0.6635, 0.1642, 0.0132], ["N", 0.8331, 0.5005, 0.0133], ["N", 0.0035, 0.8354, 0.0132], ["N", 0.995, 0.33, 0.0132], ["Ga", 0.1661, 0.6662, 0.0528], ["Ga", 0.3341, 0.001, 0.0528], ["Ga", 0.166, 0.1666, 0.0531], ["Ga", 0.3326, 0.5007, 0.0536], ["Ga", 0.4995, 0.8325, 0.0528], ["Ga", 0.4999, 0.333, 0.0533], ["Ga", 0.6671, 0.6676, 0.0535], ["Ga", 0.8333, 0.0005, 0.0531], ["Ga", 0.6662, 0.1658, 0.0531], ["Ga", 0.8339, 0.5002, 0.0533], ["Ga", 0.0011, 0.8341, 0.0532], ["Ga", 0.999, 0.3326, 0.0531], ["N", 0.0, 0.5, 0.0664], ["N", 0.1667, 0.8333, 0.0664], ["N", 0.0, 0.0, 0.0664], ["N", 0.1667, 0.3333, 0.0664], ["N", 0.3333, 0.6667, 0.0664], ["N", 0.3333, 0.1667, 0.0664], ["N", 0.5, 0.5, 0.0664], ["N", 0.6667, 0.8333, 0.0664], ["N", 0.5, 0.0, 0.0664], ["N", 0.6667, 0.3333, 0.0664], ["N", 0.8333, 0.6667, 0.0664], ["N", 0.8333, 0.1667, 0.0664], ["Ga", 0.0, 0.5, 0.1066], ["Ga", 0.1667, 0.8333, 0.1066], ["Ga", 0.0, 0.0, 0.1066], ["Ga", 0.1667, 0.3333, 0.1066], ["Ga", 0.3333, 0.6667, 0.1066], ["Ga", 0.3333, 0.1667, 0.1066], ["Ga", 0.5, 0.5, 0.1066], ["Ga", 0.6667, 0.8333, 0.1066], ["Ga", 0.5, 0.0, 0.1066], ["Ga", 0.6667, 0.3333, 0.1066], ["Ga", 0.8333, 0.6667, 0.1066], ["Ga", 0.8333, 0.1667, 0.1066], ["N", 0.1667, 0.6667, 0.1197], ["N", 0.3333, 1.0, 0.1197], ["N", 0.1667, 0.1667, 0.1197], ["N", 0.3333, 0.5, 0.1197], ["N", 0.5, 0.8333, 0.1197], ["N", 0.5, 0.3333, 0.1197], ["N", 0.6667, 0.6667, 0.1197], ["N", 0.8333, 1.0, 0.1197], ["N", 0.6667, 0.1667, 0.1197], ["N", 0.8333, 0.5, 0.1197], ["N", 0.0, 0.8333, 0.1197], ["N", 1.0, 0.3333, 0.1197], ["Ga", 0.1667, 0.6667, 0.1599], ["Ga", 0.3333, 1.0, 0.1599], ["Ga", 0.1667, 0.1667, 0.1599], ["Ga", 0.3333, 0.5, 0.1599], ["Ga", 0.5, 0.8333, 0.1599], ["Ga", 0.5, 0.3333, 0.1599], ["Ga", 0.6667, 0.6667, 0.1599], ["Ga", 0.8333, 1.0, 0.1599], ["Ga", 0.6667, 0.1667, 0.1599], ["Ga", 0.8333, 0.5, 0.1599], ["Ga", 0.0, 0.8333, 0.1599], ["Ga", 1.0, 0.3333, 0.1599], ["N", 0.0, 0.5, 0.173], ["N", 0.1667, 0.8333, 0.173], ["N", 0.0, 0.0, 0.173], ["N", 0.1667, 0.3333, 0.173], ["N", 0.3333, 0.6667, 0.173], ["N", 0.3333, 0.1667, 0.173], ["N", 0.5, 0.5, 0.173], ["N", 0.6667, 0.8333, 0.173], ["N", 0.5, 0.0, 0.173], ["N", 0.6667, 0.3333, 0.173], ["N", 0.8333, 0.6667, 0.173], ["N", 0.8333, 0.1667, 0.173], ["Ga", 0.0, 0.5, 0.2131], ["Ga", 0.1667, 0.8333, 0.2131], ["Ga", 0.0, 0.0, 0.2131], ["Ga", 0.1667, 0.3333, 0.2131], ["Ga", 0.3333, 0.6667, 0.2131], ["Ga", 0.3333, 0.1667, 0.2131], ["Ga", 0.5, 0.5, 0.2131], ["Ga", 0.6667, 0.8333, 0.2131], ["Ga", 0.5, 0.0, 0.2131], ["Ga", 0.6667, 0.3333, 0.2131], ["Ga", 0.8333, 0.6667, 0.2131], ["Ga", 0.8333, 0.1667, 0.2131], ["N", 0.1667, 0.6667, 0.2263], ["N", 0.3333, 1.0, 0.2263], ["N", 0.1667, 0.1667, 0.2263], ["N", 0.3333, 0.5, 0.2263], ["N", 0.5, 0.8333, 0.2263], ["N", 0.5, 0.3333, 0.2263], ["N", 0.6667, 0.6667, 0.2263], ["N", 0.8333, 1.0, 0.2263], ["N", 0.6667, 0.1667, 0.2263], ["N", 0.8333, 0.5, 0.2263], ["N", 0.0, 0.8333, 0.2263], ["N", 1.0, 0.3333, 0.2263], ["H", 0.3333, 1.0, 0.2472], ["H", 0.1667, 0.1667, 0.2472], ["H", 0.3333, 0.5, 0.2472], ["H", 0.5, 0.8333, 0.2472], ["H", 0.6667, 0.6667, 0.2472], ["H", 0.6667, 0.1667, 0.2472], ["H", 0.8333, 0.5, 0.2472], ["H", 0.0, 0.8333, 0.2472], ["H", 1.0, 0.3333, 0.2472], ["O", 0.079, 0.8245, 0.8036], ["O", 0.1799, 0.3648, 0.9635], ["O", 0.7217, 0.4577, 0.7255], ["Nb", 0.6795, 0.5076, 0.6404], ["O", 0.7088, 0.0972, 0.793], ["O", 0.1972, 0.8506, 0.6164], ["O", 0.0425, 0.3682, 0.8512], ["O", 0.0139, 0.8375, 0.9178], ["O", 0.6937, 0.3583, 0.6133], ["O", 0.5726, 0.5767, 0.8247], ["O", 0.5508, 0.7985, 0.8132], ["Nb", 0.8211, 0.3071, 0.6355], ["O", 0.8087, 0.6649, 0.6129], ["O", 0.2633, 0.7694, 0.8158], ["Nb", 0.8713, 0.8255, 0.9392], ["O", 0.7464, 0.5386, 0.8627], ["La", 0.611, 0.2547, 0.6947], ["Nb", 0.1703, 0.4017, 0.826], ["O", 0.2107, 0.3551, 0.6131], ["O", 0.3918, 0.9603, 0.7797], ["O", 0.9907, 0.326, 0.6582], ["O", 0.5086, 0.4808, 0.6143], ["Nb", 0.8082, 0.5051, 0.7584], ["O", 0.5035, 0.5345, 0.8736], ["Nb", 0.5409, 0.9245, 0.7883], ["Nb", 0.3387, 0.3635, 0.6404], ["O", 0.7684, 0.4284, 0.9106], ["O", 0.3193, 0.5726, 0.8421], ["O", 0.8014, 0.1533, 0.9612], ["Nb", 0.6725, 0.9818, 0.937], ["O", 0.6874, 0.853, 0.9617], ["O", 0.8077, 0.951, 0.9136], ["Nb", 0.2862, 0.9542, 0.8133], ["O", 0.0681, 0.233, 0.8018], ["O", 0.7613, 0.6115, 0.7784], ["Nb", 0.1377, 0.9086, 0.8841], ["O", 0.7443, 0.2813, 0.8456], ["O", 0.3348, 0.173, 0.6145], ["Nb", 0.0486, 0.0565, 0.801], ["O", 0.7242, 0.6777, 0.6584], ["La", 0.9299, 0.4834, 0.871], ["O", 0.2778, 0.9832, 0.853], ["Nb", 0.359, 0.3663, 0.9434], ["O", 0.7939, 0.0834, 0.866], ["O", 0.7167, 0.6652, 0.9152], ["O", 0.2712, 0.4404, 0.9172], ["Nb", 0.8141, 0.8403, 0.6334], ["O", 0.8722, 0.9882, 0.6607], ["O", 0.8257, 0.1836, 0.6107], ["O", 0.8406, 0.6868, 0.964], ["O", 0.6937, 0.1512, 0.9165], ["O", 0.7926, 0.4561, 0.66], ["La", 0.5303, 0.0666, 0.8748], ["O", 0.2123, 0.8513, 0.9627], ["O", 0.9389, 0.555, 0.8216], ["Nb", 0.0852, 0.6446, 0.798], ["O", 0.9728, 0.952, 0.6124], ["O", 0.1849, 0.206, 0.6622], ["O", 0.5021, 0.0276, 0.6124], ["O", 0.5048, 0.059, 0.8249], ["Nb", 0.8068, 0.3262, 0.9375], ["La", 0.1863, 0.5802, 0.6426], ["Nb", 0.6361, 0.5044, 0.8952], ["O", 0.511, 0.3736, 0.6592], ["O", 0.4827, 0.5093, 0.9649], ["O", 0.5547, 0.324, 0.8126], ["O", 0.9917, 0.4838, 0.6145], ["O", 0.1471, 0.5084, 0.798], ["O", 0.677, 0.8375, 0.6128], ["O", 0.0118, 0.6087, 0.7614], ["Nb", 0.1532, 0.4892, 0.9355], ["O", 0.991, 0.1699, 0.7082], ["La", 0.8212, 0.1069, 0.7465], ["O", 0.7657, 0.3447, 0.7797], ["La", 0.8197, 0.7002, 0.8239], ["O", 0.3839, 0.0434, 0.6659], ["O", 0.7179, 0.7936, 0.8612], ["Nb", 0.5073, 0.7026, 0.8482], ["O", 0.512, 0.296, 0.8693], ["O", 0.3014, 0.6591, 0.9609], ["O", 0.9761, 0.9763, 0.9626], ["O", 0.7155, 0.1846, 0.7229], ["Nb", 0.6653, 0.2377, 0.8124], ["Nb", 0.4819, 0.3935, 0.8413], ["O", 0.9454, 0.9865, 0.7711], ["O", 0.0326, 0.7435, 0.8674], ["Nb", 0.3513, 0.0217, 0.63], ["O", 0.3167, 0.2052, 0.963], ["O", 0.3343, 0.6704, 0.6122], ["O", 0.4871, 0.3665, 0.9189], ["O", 0.6898, 0.3329, 0.9635], ["O", 0.3327, 0.4948, 0.6604], ["O", 0.236, 0.086, 0.7998], ["O", 0.704, 0.1828, 0.6602], ["O", 0.9857, 0.3812, 0.9145], ["O", 0.9825, 0.4604, 0.9616], ["O", 0.0586, 0.0238, 0.8797], ["Nb", 0.3238, 0.8303, 0.9373], ["Nb", 0.0066, 0.1722, 0.6718], ["O", 0.601, 0.897, 0.7562], ["O", 0.292, 0.3194, 0.8349], ["O", 0.3016, 0.9405, 0.9076], ["O", 0.5073, 0.873, 0.9176], ["O", 0.5005, 0.9672, 0.9616], ["Nb", 0.8574, 0.9702, 0.8718], ["O", 0.4907, 0.8393, 0.8648], ["O", 0.9349, 0.9599, 0.8317], ["O", 0.1952, 0.6607, 0.9167]]}, "definitions": "The barrier for holes is the channel's valence edge less the insulator's, and that for electrons is the insulator's conduction edge less the channel's. By our own rule, the glass's valence edge passes over one filled level for every 20 anions, which in oxides usually puts it 0.2 to 0.7 eV under the highest, and with nitrogen can put it further. Its conduction edge passes over up to as many empty levels that are spread over fewer than ten atoms.", "run_times": ["r²SCAN and HSE06 on the channel's crystal (4 atoms): 11 s on 16 vCPUs (Intel Xeon).", "melt, quench and vibrations of the glass with PET-MAD, 6 runs (99 atoms): 1,762 to 2,413 s each on 4 vCPUs (AMD EPYC).", "r²SCAN relaxation of the glass in the DFT code, 6 runs (99 atoms): 190 to 1,430 s each on 16 vCPUs (Intel Xeon).", "levels of the glass in the DFT code, once with HSE06 and twice with dielectric-dependent PBE0, 6 runs (99 atoms): 485 to 938 s each on 16 vCPUs (Intel Xeon).", "melt and quench of the insulator on the channel with PET-MAD, 10 runs (276 atoms): 1,165 to 1,788 s each on 16 vCPUs (AMD EPYC).", "r²SCAN relaxation of the stack in the DFT code, 10 runs (366 atoms): 422 to 1,496 s each on 16 vCPUs (Intel Xeon)."]}